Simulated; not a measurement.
{"formula": "MgZrF6", "space_group": "Fm-3m", "property": "elastic stiffness", "method": {"name": "r²SCAN, from the stresses under strains of about 1% with the atoms relaxed, at 0 K", "program": "dft", "known_error": "In our tests of r²SCAN on semiconductors and insulators without moments, the bulk modulus was typically 6% from the measured one (167 crystals), and the shear modulus 4%, mostly too high (57)."}, "notes": ["The constants are the independent ones, in Voigt's notation.", "The first three moduli are a polycrystal's, as Hill's means of Reuss's and Voigt's bounds, and they give the sound speeds and the Debye temperature. The hydrostatic bulk modulus is a single crystal's, in the limit of zero pressure. The minimum conductivity is Cahill's estimate of what vibrations alone would carry in the same solid fully disordered, at high temperature, and isn't the crystal's.", "An elastically stable crystal can still have unstable vibrations.", "The remaining notes are on the crystal's structure and ground state.", "The gap of a halide in r²SCAN is typically 25 to 35% too narrow, by our tests."], "caution": "Some of these results are doubtful; see the notes after them.", "structure": {"cell": {"a": 7.981}, "sites": [["Mg", "4a", 0, 0, 0], ["Zr", "4b", 0.5, 0.5, 0.5], ["F", "24e", 0.2479, 0, 0]], "relaxed_in": "r²SCAN", "starting_structure": "a calculated one from the Materials Project"}, "values": {"bulk_modulus_GPa": 81.5, "shear_modulus_GPa": 39.5, "young_modulus_GPa": 102, "poisson_ratio": 0.29, "elastically_stable": true, "elastic_constants_GPa": {"C11": 202, "C12": 21.3, "C44": 21.0}, "density_g_per_cm3": 3.0, "hydrostatic_bulk_modulus_GPa": 81.5, "bulk_modulus_bounds_GPa": [81.5, 81.5], "shear_modulus_bounds_GPa": [30.2, 48.7], "universal_anisotropy_index": 3.1, "bulk_over_shear_modulus": 2.06, "young_moduli_along_x_y_z_GPa": [198, 198, 198], "linear_compressibilities_along_x_y_z_per_TPa": [4.09, 4.09, 4.09], "longitudinal_sound_speed_km_per_s": 6.69, "transverse_sound_speed_km_per_s": 3.63, "mean_sound_speed_km_per_s": 4.05, "debye_temperature_K": 479, "minimum_lattice_thermal_conductivity_W_per_m_K": 1.2}, "ground_state": {"method": "r²SCAN", "program": "dft", "energy_above_hull_meV_per_atom": 0, "magnetic_order": "none"}, "notes_on_the_results": {"notes": ["The crystal is so anisotropic that its polycrystal's shear modulus, and what follows from that, is only a rough guide."]}, "run_times": {"this_property": ["r²SCAN relaxation in a fixed cell for the elastic constants, 2 runs (8 atoms, 5×5×5 k-mesh, 3 steps): 6 to 9 s each on 4 vCPUs."]}}